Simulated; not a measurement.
{"formula": "SrSnO3", "space_group": "Imma", "property": "point defect", "of": {"defect": "Cl on O's site", "site": ["O", "8g", 0.25, 0.0402, 0.25]}, "method": {"name": "HSE06 supercell at one k-point, with the atoms relaxed from where r²SCAN left them after a search in PBEsol, and corrected for its size, with r²SCAN's changes of energy in a larger supercell of 130 atoms", "program": "VASP 6.6.1, with our DFT code for the band gap and the permittivities, and pydefect 0.10.1 for the correction", "known_error": "Twenty donors' levels were 0.13 eV from measured ones on average, but the eight deeper than 0.1 eV were 0.3 off and the worst 1.2; those tests had no larger supercell and no relaxation in the hybrid."}, "notes": ["Only the nearest neighbours are listed, so longer bonds may be left out. An element's sites are numbered in the order in which the structure lists them.", "The remaining notes are on the crystal's structure and ground state.", "The gap in r²SCAN is typically 20 to 30% too narrow, by our tests."], "caution": "Some of these results are doubtful; see the notes after them.", "values": {"host_band_gap_eV": 3.47, "stable_charges": [1, 0], "further_charges_may_be_stable": true, "transition_levels": [{"charges": "+1/0", "above_valence_band_eV": 3.45, "below_conduction_band_eV": 0.02, "kind": "shallow donor"}]}, "structure": {"cell": {"a": 5.717, "b": 8.051, "c": 5.763}, "sites": [["Sr", "4e", 0, 0.25, 0.4927], ["Sn", "4a", 0, 0, 0], ["O", "4e", 0, 0.25, 0.9268], ["O", "8g", 0.25, 0.0402, 0.25]], "relaxed_in": "r²SCAN", "starting_structure": "a calculated one from the Materials Project"}, "ground_state": {"method": "r²SCAN", "program": "our DFT code", "energy_above_hull_meV_per_atom": 0, "magnetic_order": "none"}, "notes_on_the_results": {"notes": ["The perfect crystal gains by a distortion that a defect or a carrier set off in another calculation, so it is probably unstable at 0 K, and these numbers are for the undistorted form.", "Charges from +1 to −1 were calculated, in a supercell of 60 atoms whose images lie 9.9 Å apart. There, at one mean-value k-point, away from Γ, VASP relaxed 18 defect structures with PBEsol, and then, with r²SCAN, the best at each charge that the defect held. A relaxation stops, often at its first step in the second functional, once it is predicted to gain under 4 meV more in the first or 8 meV in the second, and that gain is counted. One that runs out of steps may have up to 50 meV left. The size correction (after Kumagai and Oba) uses a static permittivity of 13 to 22 by axis. Each of two sites of O had its own search through the charges. The numbers here are for the site O2, on which the defect costs least in r²SCAN, to within 0.05 eV, at a charge of +1.", "VASP then relaxed the perfect cell and two of the defect's structures in HSE06, on the same lattice. The perfect cell's atoms hardly moved. The valence-band top is the perfect cell's highest level, moved by r²SCAN's step from its k-point to the true top, and the gap of 3.5 eV is HSE06's by our DFT code. These values leave out spin–orbit coupling, which hardly changes the ground state's gap.", "With r²SCAN, VASP also relaxed the states that are stable or nearly so in a larger supercell, of 130 atoms whose images lie 12.7 Å apart, and corrected them likewise. That changed their energies by −0.04 eV at +1. HSE06 wasn't run in that cell, and its energies at those charges are given the same changes.", "As the Fermi level rises through the gap, the defect's charge goes from +1 to 0. (+1/0) is shallow: no deeper state of its electron was found, and a hydrogen-like model with a calculated band mass of 0.34 free-electron masses binds it by roughly 0.017 eV. No negative state was found to be stable in the gap.", "Counting from the valence-band top, the study from r²SCAN's energies, in the same gap, has (+1/0) shallow, about 0.017 eV from the conduction-band bottom by a hydrogen-like model.", "At a charge of +1, it has 2 Sn at 2.42 Å, 4 Sr at 2.81 to 3.27 Å and 1 O at 2.94 Å, where O had 2 Sn at 2.06 Å, 4 Sr at 2.62 to 3.11 Å and 1 O at 2.89 Å.", "In HSE06 some of the charge is in a band at a charge of 0, so that state is left out.", "The defect's own relaxation in HSE06 gained 0.02 eV at +1.", "At a charge of −1 the extra electrons spread widely from each of the search's usual starting structures that settled in PBEsol, whose conduction band lies too low. So two distorted starting structures were relaxed again at a k-point where that band lies 1.22 eV higher. None gave a settled structure with those electrons localised in the gap. A DX centre isn't ruled out.", "The levels on the other site are only for information, and are from r²SCAN's energies in the first supercell, counted from HSE06's valence-band top. On O1 it costs 0.11 eV more in mid-gap, and has (+1/0) shallow, about 0.017 eV from the conduction-band bottom by a hydrogen-like model.", "These further numbers aren't settled. A state at a charge of 0 isn't counted, since some of the charge is in a band. If it is counted, then by HSE06's own states, at +1 and 0, (+1/0) lies 0.60 eV inside the conduction band. The energy of so spread an electron depends on the cell. At its one k-point, the perfect crystal's lowest empty level lies 0.91 eV above the conduction-band bottom, and the electron gains up to 0.16 eV by exchange with itself.", "A shallow level's depth isn't the hybrid's own, since the model takes its mass and permittivity from the study in r²SCAN. HSE06 often makes so wide a gap too narrow, by a few tenths of an eV or, in the widest, by over 2 eV, so levels may lie further from one edge or both than is given, and one just inside the true gap may be missed.", "Another form of this crystal is 4 meV per atom lower, so this one may be unstable to a distortion that this supercell can't hold."]}, "run_times": {"this_property": ["Our DFT code, r²SCAN single point (10 atoms, 4×4×4 k-mesh): 7 s on 4 vCPUs (AMD EPYC).", "Our DFT code, HSE06 single point with band energies (10 atoms, 4×4×4 k-mesh, bands at 1 k-point): 32 s on 16 vCPUs (AMD EPYC).", "Our DFT code, r²SCAN single point with band energies (10 atoms, 5×5×5 k-mesh, bands at 4 k-points): 8 s on 4 vCPUs (AMD EPYC).", "Our DFT code, r²SCAN DFPT Γ-point phonons, permittivity and Born charges with their ground state (10 atoms, 5×5×5 k-mesh, further k-points of its own for the field's response): 25 s on 16 vCPUs (AMD EPYC).", "pydefect, finite-size charge corrections, 18 runs: 2 to 3 s each on 4 vCPUs, summing to 41 s.", "Its runs, timed or not, include those on the perfect crystal, and the semilocal search for the defect's structures."]}}